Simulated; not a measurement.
{"formula": "CdSn2Cl6", "space_group": "C2/m", "property": "spin–orbit splittings at the band edges", "method": {"name": "r²SCAN with spin–orbit coupling", "program": "dft", "known_error": "In our tests on 11 semiconductors with no atom heavier than tellurium, r²SCAN's split-off energies were typically 5% under the measured ones (in Carrier and Wei, arXiv:cond-mat/0403409), while its gaps are usually too narrow, and its spin splittings have had only one test against measurement (Sakano et al., arXiv:1205.3005)."}, "notes": ["The bands, and so the gap, were made self-consistent with spin–orbit coupling, with no atom moved.", "The crystal has an inversion, which with time reversal keeps every level twofold, so no band's spins are split.", "Coordinates of k are in the reciprocal axes of the conventional cell.", "The remaining notes are on the crystal's structure and ground state.", "The gap of a halide in r²SCAN+rVV10 is typically 25 to 35% too narrow, by our tests."], "structure": {"cell": {"a": 12.15, "b": 4.009, "c": 9.294, "beta": 90.09}, "sites": [["Cd", "2a", 0, 0, 0], ["Sn", "4i", 0.2693, 0, 0.7058], ["Cl", "4i", 0.0705, 0, 0.2677], ["Cl", "4i", 0.3561, 0, 0.4442], ["Cl", "4i", 0.3641, 0, 0.0573]], "relaxed_in": "r²SCAN+rVV10", "starting_structure": "a calculated one from the Alexandria database"}, "values": {"r²SCAN_gap_without_the_coupling_eV": 3.22, "r²SCAN_gap_with_the_coupling_eV": 3.18, "valence_top_at": "near k = (0, 0.17, 0)", "conduction_bottom_at": "zone-boundary point k = (1, 0, 0)", "valence_spin_splitting_meV": 0, "valence_spin_splitting_coefficient_α_eV_Å": 0, "conduction_spin_splitting_meV": 0, "conduction_spin_splitting_coefficient_α_eV_Å": 0}, "ground_state": {"method": "r²SCAN+rVV10", "program": "dft", "energy_above_hull_meV_per_atom": 3, "magnetic_order": "none"}, "notes_on_the_results": {"notes": ["Without the coupling, neither edge is a threefold level that lies clear of the other bands, so no split-off energy is given."]}, "run_times": {"this_property": ["r²SCAN single point, 2 runs (9 atoms): 7 s (40 k-points) and 11 s (162 k-points) on 4 vCPUs (Intel Xeon).", "r²SCAN single point with band energies, 2 runs (9 atoms, 40 k-points): 8 s (bands at 13 k-points) and 22 s (bands at 94 k-points) on 4 vCPUs (Intel Xeon).", "r²SCAN+SOC single point with band energies (9 atoms, 40 k-points, with a search for the band edges over many further k-points): 9 s on 16 vCPUs (AMD EPYC).", "Together these used 5.6 vCPU-minutes."]}}